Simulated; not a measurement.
{"formula": "La3Ir2In3", "space_group": "C2/m", "property": "relaxed structure and formation energy", "method": {"name": "r²SCAN", "program": "dft", "known_error": "On alloys and other crystals with few anions or none in our tests, it missed measured formation enthalpies by 0.05 eV per atom and volumes by 1.5% on average. Its competing phases and elements may have used any of our builds. Put on one zero, their energies agreed within 0.13 meV per atom in nine of ten, but about one magnetic run in fifty ended in another state."}, "notes": ["A learned potential took the relaxation's first steps, and DFT finished it. No distortion of lower symmetry was looked for, except any that an order of spins or orbitals brings, so the crystal may be unstable against one.", "The values with spin–orbit coupling rest on a further run, with no atom moved. All the others leave it out.", "The hull is built from a list of measured and predicted phases of these elements, in the same method. Most of those were relaxed by a learned potential and then loosely by DFT, which in a few left the potential's cell as it was.", "In our tests the cohesive energies of 22 transition metals missed by 0.4 eV per atom on average, and a compound carries its elements' errors in proportion.", "The states at the Fermi level are averaged over about 0.1 eV.", "A label such as La1 counts that element's sites, in the structure's order.", "The formation energy is relative to double hcp La, fcc Ir and tetragonal In.", "Our list of phases has no other structure of this formula, so none was compared."], "values": {"formation_energy_eV_per_atom": -0.736, "energy_above_hull_meV_per_atom": 24, "cohesive_energy_eV_per_atom": 4.89, "band_gap_eV": 0.0, "states_at_fermi_level_per_eV_per_atom": 0.46, "unenhanced_sommerfeld_coefficient_mJ_per_K2_per_mol_of_atoms": 1.09, "density_g_per_cm3": 9.01, "volume_Å3_per_atom": 26.39, "magnetic_order": "none", "formation_energy_with_spin_orbit_eV_per_atom": -0.726, "band_gap_with_spin_orbit_eV": 0.0, "states_at_fermi_level_with_spin_orbit_per_eV_per_atom": 0.46, "dimensions_of_bonding": 3, "is_polar": false, "nearest_neighbours_Å": {"Ir–In": 2.7, "La–Ir": 2.73, "La–In": 3.3, "In–In": 3.39}, "neighbours": {"La1": "8 In (4 at 3.30 and 4 at 3.57 Å), 2 Ir at 3.51 Å and 4 La (2 at 3.78 and 2 at 3.92 Å)", "La2": "4 Ir (1 at 2.73, 1 at 2.76 and 2 at 3.38 Å, the nearest two 150° apart), 7 In at 3.50 to 3.68 Å and 4 La (1 at 3.78, 2 at 3.88 and 1 at 3.92 Å)", "Ir": "3 In (2 at 2.70 and 1 at 2.86 Å), 5 La (2 at 2.73 to 2.76 and 3 at 3.38 to 3.51 Å) and 2 Ir at 3.04 Å", "In1": "4 In (2 at 3.39 and 2 at 3.58 Å) and 8 La (4 at 3.57 and 4 at 3.68 Å) [cuboctahedron]", "In2": "3 Ir (2 at 2.70 and 1 at 2.86 Å), 7 La at 3.30 to 3.63 Å and 2 In at 3.39 and 3.58 Å"}, "lowest_mixture_of_other_formulas": [{"formula": "LaIrIn", "space_group": "Pnma", "share_of_atoms": 0.542, "formation_energy_eV_per_atom": -0.775, "structure_is_from": "Alexandria"}, {"formula": "La11Ir4In9", "space_group": "Cmmm", "share_of_atoms": 0.333, "formation_energy_eV_per_atom": -0.75, "structure_is_from": "Alexandria"}, {"formula": "La3IrIn5", "space_group": "P-62m", "share_of_atoms": 0.125, "formation_energy_eV_per_atom": -0.72, "structure_is_by_analogy": true}], "energy_above_that_mixture_meV_per_atom": 24}, "structure": {"cell": {"a": 16.901, "b": 4.798, "c": 5.298, "beta": 100.69}, "sites": [["La", "2a", 0, 0, 0], ["La", "4i", 0.1682, 0, 0.5813], ["Ir", "4i", 0.2113, 0, 0.1041], ["In", "2d", 0, 0.5, 0.5], ["In", "4i", 0.3637, 0, 0.943]], "relaxed_in": "r²SCAN", "before_relaxation": {"source": "a calculated one from the Alexandria database", "space_group": "C2/m", "cell": {"a": 16.864, "b": 4.808, "c": 5.323, "beta": 100.63}, "sites": [["La", "2a", 0, 0, 0], ["La", "4i", 0.1683, 0, 0.5847], ["Ir", "4i", 0.213, 0, 0.1083], ["In", "2d", 0, 0.5, 0.5], ["In", "4i", 0.3653, 0, 0.9358]]}}, "notes_on_the_results": {"notes": ["No lower state came from starting with parallel spins."]}, "run_times": {"relaxation_and_ground_state": ["The learned potential PET-MAD, first guess at the structure, which DFT may not use (8 atoms): 14 s on 4 vCPUs (AMD EPYC).", "r²SCAN single point, 2 runs (8 atoms): 15 s (48 k-points, spin-polarised) and 15 s (189 k-points, light settings) on 4 vCPUs (AMD EPYC).", "r²SCAN single point, 3 runs (8 atoms): from 7 s (189 k-points, spin-polarised, light settings) to 11 s (450 k-points) on 16 vCPUs (AMD EPYC), summing to 27 s.", "r²SCAN relaxation (8 atoms, 200 k-points, 7 steps): 18 s on 16 vCPUs (AMD EPYC).", "r²SCAN single point with band energies (8 atoms, 240 k-points, bands at 294 k-points): 15 s on 16 vCPUs (AMD EPYC).", "r²SCAN single point with density of states (8 atoms, 100 k-points, 800-point k-mesh for the density of states): 10 s on 16 vCPUs (AMD EPYC).", "r²SCAN+SOC single point with density of states (8 atoms, 100 k-points, 800-point k-mesh for the density of states): 41 s on 16 vCPUs (AMD EPYC).", "Together these used 33 vCPU-minutes."]}}